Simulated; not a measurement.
{"formula": "Sr2Ir2Sn", "space_group": "C2/c", "property": "electric field gradients and quadrupole couplings", "method": {"name": "r²SCAN", "program": "dft", "known_error": "These runs use's own PAW data, which differ from the ground state's."}, "notes": ["The gradients are for atoms at rest. Vzz is the tensor's principal value of largest size. A coupling is the size of eQVzz/h, for the isotope's tabulated quadrupole moment Q (Stone, IAEA, INDC(NDS)-0833, 2021).", "Spin–orbit coupling is left out, which can move the gradients at and beside Ir and Sn. In our tests it moved some heavy elements' by next to nothing, and Bi's in Bi₂Se₃ by over half."], "caution": "Some of these results are doubtful; see the notes after them.", "structure": {"cell": {"a": 10.237, "b": 6.14, "c": 8.073, "beta": 102.3}, "sites": [["Sr", "8f", 0.1459, 0.1376, 0.1421], ["Ir", "8f", 0.1445, 0.3451, 0.5086], ["Sn", "4e", 0, 0.5925, 0.25]], "relaxed_in": "r²SCAN", "starting_structure": "a calculated one from the Open Quantum Materials Database"}, "values": {"sites": {"Sr": {"Vzz_1e21_V_per_m2": 9.18, "asymmetry": 0.78, "isotope": "87Sr", "quadrupole_coupling_size_MHz": 67.7, "highest_NQR_line_MHz": 10.7}, "Ir": {"Vzz_1e21_V_per_m2": -10.2, "asymmetry": 0.87, "Vzz_axis": "towards a neighbouring Ir", "isotope": "191Ir", "quadrupole_coupling_size_MHz": 201, "highest_NQR_line_MHz": 112}, "Sn": {"Vzz_1e21_V_per_m2": -16.2, "asymmetry": 0.21}}}, "ground_state": {"method": "r²SCAN", "program": "dft", "energy_above_hull_meV_per_atom": 0, "magnetic_order": "none"}, "notes_on_the_results": {"notes": ["By Löwdin's projections in the DFT code, Ir's d orbitals hold 8.15 electrons, and dxy + dx²−y² − (dxz + dyz)/2 − dz² is +0.34, with z along the axis of Vzz. These counts move charge from anions to cations, so they compare only between sites with like neighbours, and to about 0.03 electron. A positive imbalance makes Vzz more positive, but uneven p orbitals, which aren't counted, often outweigh it.", "The gradient at Ir is less sure than the known error says.", "At Sr and Sn, a coarser mesh of k-points may change the gradient by up to a quarter, or by 0.04 × 10²¹ V/m² where it is small.", "Where the asymmetry is near 1, Vzz's sign and axis say little."]}, "run_times": {"this_property": ["r²SCAN single point with electric field gradients (10 atoms, 1,680 k-points): 2.3 min on 16 vCPUs (Intel Xeon).", "r²SCAN single point with electric field gradients on a coarser k-mesh as a check (10 atoms, 784 k-points): 88 s on 4 vCPUs (Intel Xeon).", "r²SCAN single point (10 atoms, 384 k-points): 17 s on 16 vCPUs (AMD EPYC).", "Together these used 47 vCPU-minutes."]}}